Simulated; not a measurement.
{"formula": "AgPdO2", "space_group": "P2/m", "property": "spin–orbit splittings at the band edges", "method": {"name": "r²SCAN with spin–orbit coupling", "program": "dft", "known_error": "In our tests on 11 semiconductors with no atom heavier than tellurium, r²SCAN's split-off energies were typically 5% under the measured ones (in Carrier and Wei, arXiv:cond-mat/0403409), while its gaps are usually too narrow, and its spin splittings have had only one test against measurement (Sakano et al., arXiv:1205.3005)."}, "notes": ["The bands, and so the gap, were made self-consistent with spin–orbit coupling, with no atom moved.", "The crystal has an inversion, which with time reversal keeps every level twofold, so no band's spins are split.", "Coordinates of k are in the reciprocal axes of the conventional cell.", "The remaining notes are on the crystal's structure and ground state.", "r²SCAN puts Cu's and Ag's filled d levels too high, so such a compound's gap is typically 0.8 to 1.5 eV too narrow, and can close."], "caution": "The crystal's structure or ground state is in some doubt; see the notes after the results.", "values": {"r²SCAN_gap_without_the_coupling_eV": 0.25, "r²SCAN_gap_with_the_coupling_eV": 0.26, "valence_top_at": "zone-boundary point k = (0.5, 0.5, 0)", "conduction_bottom_at": "near k = (0.42, 0.29, 0.09)", "valence_spin_splitting_meV": 0, "valence_spin_splitting_coefficient_α_eV_Å": 0, "conduction_spin_splitting_meV": 0, "conduction_spin_splitting_coefficient_α_eV_Å": 0}, "structure": {"cell": {"a": 6.205, "b": 3.021, "c": 6.338, "beta": 117.28}, "sites": [["Ag", "1a", 0, 0, 0], ["Ag", "1c", 0, 0, 0.5], ["Pd", "1d", 0.5, 0, 0], ["Pd", "1h", 0.5, 0.5, 0.5], ["O", "2m", 0.2626, 0, 0.3585], ["O", "2n", 0.4025, 0.5, 0.7635]], "relaxed_in": "r²SCAN", "starting_structure": "a calculated one from the Materials Project"}, "ground_state": {"method": "r²SCAN", "program": "dft", "energy_above_hull_meV_per_atom": 0, "magnetic_order": "none"}, "notes_on_the_results": {"notes": ["Without the coupling, neither edge is a threefold level that lies clear of the other bands, so no split-off energy is given.", "The remaining notes are on the crystal's structure and ground state.", "Learned potentials relaxed some other structures of this formula and put them higher, and DFT didn't calculate them, so one may still be lower."]}, "run_times": {"this_property": ["r²SCAN+SOC single point with band energies (8 atoms, 144 k-points, with a search for the band edges over many further k-points): 13 s on 16 vCPUs (AMD EPYC)."]}}